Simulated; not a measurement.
{"material": "amorphous Ga₀.₆La₀.₄O₁.₅ on GaN", "family": "amorphous insulators on GaN and silicon carbide", "design": {"channel": "GaN", "host": "Ga", "guest": "La", "share": 0.4, "nitrogen": 0}, "what": "one periodic stack of amorphous Ga₀.₆La₀.₄O₁.₅ and GaN(0001), with two interfaces", "formula": "Ga148La18H18N120O78", "method": "Quenched from the melt with the learned potential PET-MAD, and partly relaxed in r²SCAN with the channel's inner planes held. The barriers use this stack's line-up, HSE06 edges for the channel, and dielectric-dependent PBE0 edges for the vibrating glass. The channel is two mirrored halves, whose backs are capped with hydrogen and face each other across a gap.", "check_against_measurements": {"summary": "Barriers for holes were compared with 18 photoemission values from three groups, mostly of simple oxides on GaN. A change of insulator within one group's values was 0.63 eV off, against 1.03 eV for predicting no change, but among the metal oxides alone it was hardly better than predicting no change. Barriers for electrons failed the same check (1.6 eV off, no better than no change), and oxynitrides, the interface's own dipole and the other properties are unchecked.", "properties": {"barrier for holes": {"bar": "missed, with an error in a change of 0.63 eV, where 0.5 was allowed and predicting no change gives 1.03", "least_change_taken_as_resolved": "0.65 eV"}}, "failed": {"barrier for electrons": "an error in a change of 1.63 eV, against a bar of 0.50 and 1.60 for predicting no change"}}, "known_limit": "Against 12 measured cases on GaN and SiC, ten of this method's conduction edges were within about 0.8 eV, as often high as low. MgO's was about 3 eV too low, and that of an oxide of Al and Ti 1.5 eV too high. So a change in the barrier for electrons between insulators was no better than predicting none.", "caveats": ["By our own rule, a cell is partly crystallised if its cations' strongest Bragg peak is over half a perfect crystal's. Glassy ones have 0.15 to 0.4 of it, and some lie between.", "The hybrid's gaps of these glasses can miss those of real films by about 2 eV either way. Silica's is 9.9 eV against a measured 8.9 (Afanas'ev and Stesmans, 2000), and MgO's barriers on GaN are 2.3 eV for holes and 0.1 for electrons, against a measured 1.2 and 2.8 (Supardan and colleagues, 2019)."], "against_photoemission": "This very pair wasn't compared. In the check's Ga₂O₃ on GaN, the insulator's conduction edge over the channel's valence edge is 0.38 eV below one group's measured value, and the barrier for holes is within 0.1 eV of one group's measured value. This design may miss by another amount.", "quench_ps": 13.8, "partly_crystallised": false, "strongest_bragg_peak_of_the_cations": 0.215, "barriers_ev": {"electrons": 1.387, "holes": 0.655}, "r2scan_gap_at_one_k_point_ev": 2.313, "largest_force_left_ev_angstrom": 0.075, "structure_from_learned_potential": {"lattice_angstrom": [[9.567, 5.524, 0.0], [-9.567, 5.524, 0.0], [0.0, 0.0, 47.976]], "sites_fractional": [["Ga", 0.0005, 0.4944, 0.5848], ["Ga", 0.1646, 0.8304, 0.5857], ["Ga", 0.0061, 0.0031, 0.5827], ["Ga", 0.1668, 0.3318, 0.5846], ["Ga", 0.3309, 0.6638, 0.5855], ["Ga", 0.3313, 0.166, 0.5853], ["Ga", 0.4999, 0.5046, 0.5846], ["Ga", 0.6759, 0.8379, 0.586], ["Ga", 0.5002, 0.9945, 0.5864], ["Ga", 0.6639, 0.3259, 0.5842], ["Ga", 0.8336, 0.6652, 0.5772], ["Ga", 0.8339, 0.1671, 0.5824], ["N", 0.1648, 0.6649, 0.5717], ["N", 0.3325, 0.9975, 0.5731], ["N", 0.1694, 0.1687, 0.5702], ["N", 0.3312, 0.499, 0.5715], ["N", 0.5025, 0.8279, 0.5727], ["N", 0.5001, 0.3349, 0.5721], ["N", 0.669, 0.6694, 0.5708], ["N", 0.8375, 0.0012, 0.571], ["N", 0.6637, 0.1615, 0.5704], ["N", 0.8331, 0.4965, 0.5722], ["N", 0.001, 0.8323, 0.5707], ["N", 0.0016, 0.3325, 0.5704], ["Ga", 0.1669, 0.6666, 0.531], ["Ga", 0.3339, 0.0, 0.5315], ["Ga", 0.1678, 0.1679, 0.5301], ["Ga", 0.3325, 0.4998, 0.5308], ["Ga", 0.5003, 0.8327, 0.5315], ["Ga", 0.4996, 0.3335, 0.5311], ["Ga", 0.665, 0.6672, 0.5298], ["Ga", 0.8334, 0.9998, 0.5303], ["Ga", 0.6657, 0.1653, 0.5303], ["Ga", 0.8334, 0.4975, 0.53], ["Ga", 0.0021, 0.8348, 0.5295], ["Ga", 0.0008, 0.3332, 0.5302], ["N", 0.0, 0.5, 0.5173], ["N", 0.1667, 0.8333, 0.5173], ["N", 0.0, 0.0, 0.5173], ["N", 0.1667, 0.3333, 0.5173], ["N", 0.3333, 0.6667, 0.5173], ["N", 0.3333, 0.1667, 0.5173], ["N", 0.5, 0.5, 0.5173], ["N", 0.6667, 0.8333, 0.5173], ["N", 0.5, 0.0, 0.5173], ["N", 0.6667, 0.3333, 0.5173], ["N", 0.8333, 0.6667, 0.5173], ["N", 0.8333, 0.1667, 0.5173], ["Ga", 0.0, 0.5, 0.4766], ["Ga", 0.1667, 0.8333, 0.4766], ["Ga", 0.0, 0.0, 0.4766], ["Ga", 0.1667, 0.3333, 0.4766], ["Ga", 0.3333, 0.6667, 0.4766], ["Ga", 0.3333, 0.1667, 0.4766], ["Ga", 0.5, 0.5, 0.4766], ["Ga", 0.6667, 0.8333, 0.4766], ["Ga", 0.5, 0.0, 0.4766], ["Ga", 0.6667, 0.3333, 0.4766], ["Ga", 0.8333, 0.6667, 0.4766], ["Ga", 0.8333, 0.1667, 0.4766], ["N", 0.1667, 0.6667, 0.4632], ["N", 0.3333, 1.0, 0.4632], ["N", 0.1667, 0.1667, 0.4632], ["N", 0.3333, 0.5, 0.4632], ["N", 0.5, 0.8333, 0.4632], ["N", 0.5, 0.3333, 0.4632], ["N", 0.6667, 0.6667, 0.4632], ["N", 0.8333, 1.0, 0.4632], ["N", 0.6667, 0.1667, 0.4632], ["N", 0.8333, 0.5, 0.4632], ["N", 0.0, 0.8333, 0.4632], ["N", 1.0, 0.3333, 0.4632], ["Ga", 0.1667, 0.6667, 0.4224], ["Ga", 0.3333, 1.0, 0.4224], ["Ga", 0.1667, 0.1667, 0.4224], ["Ga", 0.3333, 0.5, 0.4224], ["Ga", 0.5, 0.8333, 0.4224], ["Ga", 0.5, 0.3333, 0.4224], ["Ga", 0.6667, 0.6667, 0.4224], ["Ga", 0.8333, 1.0, 0.4224], ["Ga", 0.6667, 0.1667, 0.4224], ["Ga", 0.8333, 0.5, 0.4224], ["Ga", 0.0, 0.8333, 0.4224], ["Ga", 1.0, 0.3333, 0.4224], ["N", 0.0, 0.5, 0.4091], ["N", 0.1667, 0.8333, 0.4091], ["N", 0.0, 0.0, 0.4091], ["N", 0.1667, 0.3333, 0.4091], ["N", 0.3333, 0.6667, 0.4091], ["N", 0.3333, 0.1667, 0.4091], ["N", 0.5, 0.5, 0.4091], ["N", 0.6667, 0.8333, 0.4091], ["N", 0.5, 0.0, 0.4091], ["N", 0.6667, 0.3333, 0.4091], ["N", 0.8333, 0.6667, 0.4091], ["N", 0.8333, 0.1667, 0.4091], ["Ga", 0.0, 0.5, 0.3683], ["Ga", 0.1667, 0.8333, 0.3683], ["Ga", 0.0, 0.0, 0.3683], ["Ga", 0.1667, 0.3333, 0.3683], ["Ga", 0.3333, 0.6667, 0.3683], ["Ga", 0.3333, 0.1667, 0.3683], ["Ga", 0.5, 0.5, 0.3683], ["Ga", 0.6667, 0.8333, 0.3683], ["Ga", 0.5, 0.0, 0.3683], ["Ga", 0.6667, 0.3333, 0.3683], ["Ga", 0.8333, 0.6667, 0.3683], ["Ga", 0.8333, 0.1667, 0.3683], ["N", 0.1667, 0.6667, 0.3549], ["N", 0.3333, 1.0, 0.3549], ["N", 0.1667, 0.1667, 0.3549], ["N", 0.3333, 0.5, 0.3549], ["N", 0.5, 0.8333, 0.3549], ["N", 0.5, 0.3333, 0.3549], ["N", 0.6667, 0.6667, 0.3549], ["N", 0.8333, 1.0, 0.3549], ["N", 0.6667, 0.1667, 0.3549], ["N", 0.8333, 0.5, 0.3549], ["N", 0.0, 0.8333, 0.3549], ["N", 1.0, 0.3333, 0.3549], ["H", 0.3333, 1.0, 0.3337], ["H", 0.1667, 0.1667, 0.3337], ["H", 0.3333, 0.5, 0.3337], ["H", 0.5, 0.8333, 0.3337], ["H", 0.6667, 0.6667, 0.3337], ["H", 0.6667, 0.1667, 0.3337], ["H", 0.8333, 0.5, 0.3337], ["H", 0.0, 0.8333, 0.3337], ["H", 1.0, 0.3333, 0.3337], ["Ga", 0.9976, 0.5024, 0.0002], ["Ga", 0.1663, 0.8331, 0.9992], ["Ga", 0.9987, 0.9993, 0.0026], ["Ga", 0.1656, 0.3305, 0.0034], ["Ga", 0.3307, 0.6628, 0.0012], ["Ga", 0.3346, 0.1669, 0.9995], ["Ga", 0.4976, 0.4965, 0.0041], ["Ga", 0.6651, 0.8359, 0.0019], ["Ga", 0.5012, 0.0014, 0.0009], ["Ga", 0.6636, 0.3288, 0.9982], ["Ga", 0.8291, 0.6705, 0.999], ["Ga", 0.8351, 0.1699, 0.9975], ["N", 0.1649, 0.6672, 0.0131], ["N", 0.3325, 0.9994, 0.013], ["N", 0.1681, 0.1645, 0.0146], ["N", 0.3313, 0.4989, 0.0152], ["N", 0.4977, 0.8323, 0.014], ["N", 0.4999, 0.3288, 0.0139], ["N", 0.6655, 0.6696, 0.0141], ["N", 0.8315, 0.0031, 0.013], ["N", 0.6698, 0.1671, 0.0129], ["N", 0.829, 0.5016, 0.0117], ["N", 0.9982, 0.8295, 0.0135], ["N", 0.9972, 0.3349, 0.0134], ["Ga", 0.1662, 0.6669, 0.054], ["Ga", 0.333, 0.9999, 0.0539], ["Ga", 0.1677, 0.1663, 0.0548], ["Ga", 0.333, 0.5003, 0.0553], ["Ga", 0.4996, 0.8333, 0.0546], ["Ga", 0.5002, 0.3314, 0.0544], ["Ga", 0.6676, 0.6676, 0.0547], ["Ga", 0.8331, 0.0014, 0.0542], ["Ga", 0.6679, 0.1672, 0.0537], ["Ga", 0.8322, 0.5, 0.0533], ["Ga", 0.9998, 0.832, 0.0542], ["Ga", 0.9986, 0.3332, 0.0541], ["N", 0.0, 0.5, 0.0675], ["N", 0.1667, 0.8333, 0.0675], ["N", 0.0, 0.0, 0.0675], ["N", 0.1667, 0.3333, 0.0675], ["N", 0.3333, 0.6667, 0.0675], ["N", 0.3333, 0.1667, 0.0675], ["N", 0.5, 0.5, 0.0675], ["N", 0.6667, 0.8333, 0.0675], ["N", 0.5, 0.0, 0.0675], ["N", 0.6667, 0.3333, 0.0675], ["N", 0.8333, 0.6667, 0.0675], ["N", 0.8333, 0.1667, 0.0675], ["Ga", 0.0, 0.5, 0.1083], ["Ga", 0.1667, 0.8333, 0.1083], ["Ga", 0.0, 0.0, 0.1083], ["Ga", 0.1667, 0.3333, 0.1083], ["Ga", 0.3333, 0.6667, 0.1083], ["Ga", 0.3333, 0.1667, 0.1083], ["Ga", 0.5, 0.5, 0.1083], ["Ga", 0.6667, 0.8333, 0.1083], ["Ga", 0.5, 0.0, 0.1083], ["Ga", 0.6667, 0.3333, 0.1083], ["Ga", 0.8333, 0.6667, 0.1083], ["Ga", 0.8333, 0.1667, 0.1083], ["N", 0.1667, 0.6667, 0.1216], ["N", 0.3333, 1.0, 0.1216], ["N", 0.1667, 0.1667, 0.1216], ["N", 0.3333, 0.5, 0.1216], ["N", 0.5, 0.8333, 0.1216], ["N", 0.5, 0.3333, 0.1216], ["N", 0.6667, 0.6667, 0.1216], ["N", 0.8333, 1.0, 0.1216], ["N", 0.6667, 0.1667, 0.1216], ["N", 0.8333, 0.5, 0.1216], ["N", 0.0, 0.8333, 0.1216], ["N", 1.0, 0.3333, 0.1216], ["Ga", 0.1667, 0.6667, 0.1624], ["Ga", 0.3333, 1.0, 0.1624], ["Ga", 0.1667, 0.1667, 0.1624], ["Ga", 0.3333, 0.5, 0.1624], ["Ga", 0.5, 0.8333, 0.1624], ["Ga", 0.5, 0.3333, 0.1624], ["Ga", 0.6667, 0.6667, 0.1624], ["Ga", 0.8333, 1.0, 0.1624], ["Ga", 0.6667, 0.1667, 0.1624], ["Ga", 0.8333, 0.5, 0.1624], ["Ga", 0.0, 0.8333, 0.1624], ["Ga", 1.0, 0.3333, 0.1624], ["N", 0.0, 0.5, 0.1757], ["N", 0.1667, 0.8333, 0.1757], ["N", 0.0, 0.0, 0.1757], ["N", 0.1667, 0.3333, 0.1757], ["N", 0.3333, 0.6667, 0.1757], ["N", 0.3333, 0.1667, 0.1757], ["N", 0.5, 0.5, 0.1757], ["N", 0.6667, 0.8333, 0.1757], ["N", 0.5, 0.0, 0.1757], ["N", 0.6667, 0.3333, 0.1757], ["N", 0.8333, 0.6667, 0.1757], ["N", 0.8333, 0.1667, 0.1757], ["Ga", 0.0, 0.5, 0.2165], ["Ga", 0.1667, 0.8333, 0.2165], ["Ga", 0.0, 0.0, 0.2165], ["Ga", 0.1667, 0.3333, 0.2165], ["Ga", 0.3333, 0.6667, 0.2165], ["Ga", 0.3333, 0.1667, 0.2165], ["Ga", 0.5, 0.5, 0.2165], ["Ga", 0.6667, 0.8333, 0.2165], ["Ga", 0.5, 0.0, 0.2165], ["Ga", 0.6667, 0.3333, 0.2165], ["Ga", 0.8333, 0.6667, 0.2165], ["Ga", 0.8333, 0.1667, 0.2165], ["N", 0.1667, 0.6667, 0.2299], ["N", 0.3333, 1.0, 0.2299], ["N", 0.1667, 0.1667, 0.2299], ["N", 0.3333, 0.5, 0.2299], ["N", 0.5, 0.8333, 0.2299], ["N", 0.5, 0.3333, 0.2299], ["N", 0.6667, 0.6667, 0.2299], ["N", 0.8333, 1.0, 0.2299], ["N", 0.6667, 0.1667, 0.2299], ["N", 0.8333, 0.5, 0.2299], ["N", 0.0, 0.8333, 0.2299], ["N", 1.0, 0.3333, 0.2299], ["H", 0.3333, 1.0, 0.2511], ["H", 0.1667, 0.1667, 0.2511], ["H", 0.3333, 0.5, 0.2511], ["H", 0.5, 0.8333, 0.2511], ["H", 0.6667, 0.6667, 0.2511], ["H", 0.6667, 0.1667, 0.2511], ["H", 0.8333, 0.5, 0.2511], ["H", 0.0, 0.8333, 0.2511], ["H", 1.0, 0.3333, 0.2511], ["La", 0.2951, 0.4865, 0.8159], ["O", 0.0354, 0.9993, 0.6206], ["O", 0.2421, 0.843, 0.8382], ["O", 0.2511, 0.9488, 0.6811], ["La", 0.5092, 0.7128, 0.6529], ["O", 0.5151, 0.5329, 0.68], ["O", 0.3143, 0.3, 0.8835], ["O", 0.8676, 0.1864, 0.9579], ["O", 0.3659, 0.0671, 0.8869], ["O", 0.8691, 0.3391, 0.8399], ["La", 0.4952, 0.7128, 0.8781], ["Ga", 0.1473, 0.6342, 0.639], ["O", 0.8651, 0.4106, 0.8963], ["O", 0.4257, 0.8321, 0.9137], ["Ga", 0.1356, 0.1255, 0.8282], ["O", 0.5283, 0.6085, 0.9166], ["Ga", 0.0313, 0.2784, 0.7621], ["O", 0.3102, 0.658, 0.6242], ["Ga", 0.9877, 0.3011, 0.6416], ["O", 0.4433, 0.9127, 0.717], ["O", 0.7259, 0.5414, 0.7172], ["O", 0.7968, 0.7455, 0.7889], ["O", 0.3307, 0.0977, 0.7342], ["Ga", 0.7857, 0.207, 0.8127], ["O", 0.1242, 0.8512, 0.7843], ["Ga", 0.6262, 0.6539, 0.9492], ["O", 0.3019, 0.1575, 0.8121], ["O", 0.9685, 0.1142, 0.661], ["O", 0.1444, 0.4432, 0.9188], ["O", 0.5136, 0.993, 0.9628], ["Ga", 0.275, 0.7889, 0.699], ["O", 0.1164, 0.6892, 0.6732], ["Ga", 0.9687, 0.8292, 0.8049], ["O", 0.7095, 0.1766, 0.6728], ["La", 0.8776, 0.0133, 0.9262], ["Ga", 0.5382, 0.4332, 0.7085], ["O", 0.1927, 0.3258, 0.7805], ["O", 0.7178, 0.8453, 0.624], ["O", 0.933, 0.7167, 0.8352], ["Ga", 0.0486, 0.78, 0.749], ["O", 0.5125, 0.5372, 0.6218], ["O", 0.1457, 0.3113, 0.6233], ["O", 0.0398, 0.3717, 0.6766], ["Ga", 0.156, 0.0014, 0.9498], ["O", 0.0457, 0.1794, 0.7324], ["O", 0.1711, 0.7342, 0.7331], ["Ga", 0.1037, 0.579, 0.7569], ["O", 0.9248, 0.1589, 0.8887], ["O", 0.5144, 0.596, 0.7959], ["O", 0.8321, 0.1787, 0.6207], ["Ga", 0.1549, 0.1657, 0.6422], ["O", 0.6446, 0.1277, 0.8781], ["Ga", 0.7609, 0.0532, 0.8688], ["O", 0.337, 0.6694, 0.9629], ["O", 0.6882, 0.0004, 0.7435], ["La", 0.1829, 0.6888, 0.925], ["O", 0.538, 0.5443, 0.8538], ["La", 0.2316, 0.4206, 0.7019], ["La", 0.8031, 0.775, 0.7078], ["Ga", 0.7647, 0.4554, 0.7465], ["O", 0.6043, 0.3387, 0.8521], ["O", 0.6305, 0.4548, 0.7701], ["O", 0.8775, 0.182, 0.7837], ["O", 0.9978, 0.5005, 0.9606], ["La", 0.0637, 0.3861, 0.872], ["O", 0.7452, 0.2895, 0.7376], ["Ga", 0.0863, 0.8096, 0.8588], ["O", 0.007, 0.4736, 0.6234], ["O", 0.7294, 0.0289, 0.8306], ["O", 0.9919, 0.894, 0.737], ["O", 0.653, 0.3011, 0.6221], ["Ga", 0.0963, 0.8385, 0.6586], ["O", 0.1278, 0.786, 0.6233], ["Ga", 0.5377, 0.5552, 0.7601], ["La", 0.6842, 0.5364, 0.8166], ["La", 0.1856, 0.1215, 0.7629], ["O", 0.2765, 0.5811, 0.8585], ["O", 0.426, 0.9352, 0.7926], ["O", 0.5215, 0.9852, 0.6238], ["La", 0.5208, 0.1265, 0.9225], ["O", 0.6618, 0.3094, 0.9602], ["O", 0.342, 0.6648, 0.6904], ["Ga", 0.4866, 0.8273, 0.9489], ["O", 0.1193, 0.0654, 0.9172], ["Ga", 0.7447, 0.317, 0.8682], ["O", 0.6514, 0.8284, 0.9607], ["O", 0.677, 0.8707, 0.6886], ["Ga", 0.2503, 0.8007, 0.8013], ["O", 0.1605, 0.3243, 0.9655], ["O", 0.798, 0.6759, 0.9597], ["O", 0.0704, 0.4267, 0.7385], ["Ga", 0.5066, 0.3953, 0.876], ["O", 0.997, 0.9872, 0.9649], ["La", 0.8444, 0.1861, 0.7054], ["O", 0.2557, 0.2243, 0.6763], ["O", 0.938, 0.5899, 0.7609], ["Ga", 0.3267, 0.124, 0.6965], ["Ga", 0.0279, 0.3561, 0.9489], ["O", 0.1283, 0.2775, 0.8384], ["O", 0.5097, 0.27, 0.693], ["Ga", 0.8791, 0.9439, 0.6438], ["La", 0.7396, 0.9192, 0.7846], ["O", 0.9277, 0.8281, 0.665], ["La", 0.5346, 0.0989, 0.754], ["O", 0.6296, 0.2074, 0.8011], ["O", 0.5679, 0.3655, 0.91], ["O", 0.1954, 0.6204, 0.7902], ["La", 0.3318, 0.3727, 0.9322], ["O", 0.1071, 0.9976, 0.8576], ["O", 0.3155, 0.1804, 0.6232], ["O", 0.3255, 0.1574, 0.9601], ["O", 0.7131, 0.8956, 0.8896], ["O", 0.608, 0.7273, 0.7414], ["Ga", 0.6628, 0.1479, 0.6373], ["Ga", 0.5678, 0.8512, 0.7199], ["La", 0.5055, 0.3568, 0.6469], ["O", 0.501, 0.492, 0.9663], ["O", 0.0698, 0.741, 0.8934], ["O", 0.1645, 0.8442, 0.9598], ["La", 0.7907, 0.4898, 0.9322], ["Ga", 0.2252, 0.1052, 0.8858], ["O", 0.9987, 0.0092, 0.8025], ["La", 0.4462, 0.0843, 0.8339], ["O", 0.4114, 0.4236, 0.7351]]}, "structure_after_r2scan": {"lattice_angstrom": [[9.567, 5.524, 0.0], [-9.567, 5.524, 0.0], [0.0, 0.0, 47.976]], "sites_fractional": [["Ga", 0.0009, 0.4937, 0.5852], ["Ga", 0.1644, 0.8291, 0.5862], ["Ga", 0.0058, 0.0019, 0.5832], ["Ga", 0.1666, 0.3304, 0.5848], ["Ga", 0.3307, 0.6632, 0.5859], ["Ga", 0.3311, 0.1649, 0.5855], ["Ga", 0.5, 0.5028, 0.5849], ["Ga", 0.6762, 0.8371, 0.5863], ["Ga", 0.501, 0.9943, 0.5866], ["Ga", 0.6638, 0.3254, 0.5845], ["Ga", 0.8338, 0.6649, 0.5779], ["Ga", 0.8346, 0.1668, 0.5824], ["N", 0.165, 0.6642, 0.5717], ["N", 0.3325, 0.9962, 0.5731], ["N", 0.1691, 0.1672, 0.5702], ["N", 0.3315, 0.4984, 0.5716], ["N", 0.5029, 0.8277, 0.5728], ["N", 0.5001, 0.3335, 0.5719], ["N", 0.6689, 0.6684, 0.5708], ["N", 0.8377, 0.0004, 0.571], ["N", 0.6645, 0.1614, 0.5704], ["N", 0.8335, 0.4961, 0.5722], ["N", 0.0014, 0.8317, 0.5708], ["N", 0.0022, 0.3322, 0.5703], ["Ga", 0.1669, 0.6665, 0.5312], ["Ga", 0.3338, 0.9997, 0.5318], ["Ga", 0.1677, 0.1677, 0.5303], ["Ga", 0.3325, 0.4999, 0.5311], ["Ga", 0.5003, 0.8326, 0.5317], ["Ga", 0.4994, 0.3332, 0.5313], ["Ga", 0.6651, 0.6672, 0.5301], ["Ga", 0.8335, 0.9998, 0.5306], ["Ga", 0.6656, 0.1652, 0.5305], ["Ga", 0.8335, 0.4975, 0.5303], ["Ga", 0.0022, 0.8347, 0.5299], ["Ga", 0.001, 0.3333, 0.5303], ["N", 0.0, 0.5, 0.5173], ["N", 0.1667, 0.8333, 0.5173], ["N", 0.0, 0.0, 0.5173], ["N", 0.1667, 0.3333, 0.5173], ["N", 0.3333, 0.6667, 0.5173], ["N", 0.3333, 0.1667, 0.5173], ["N", 0.5, 0.5, 0.5173], ["N", 0.6667, 0.8333, 0.5173], ["N", 0.5, 0.0, 0.5173], ["N", 0.6667, 0.3333, 0.5173], ["N", 0.8333, 0.6667, 0.5173], ["N", 0.8333, 0.1667, 0.5173], ["Ga", 0.0, 0.5, 0.4766], ["Ga", 0.1667, 0.8333, 0.4766], ["Ga", 0.0, 0.0, 0.4766], ["Ga", 0.1667, 0.3333, 0.4766], ["Ga", 0.3333, 0.6667, 0.4766], ["Ga", 0.3333, 0.1667, 0.4766], ["Ga", 0.5, 0.5, 0.4766], ["Ga", 0.6667, 0.8333, 0.4766], ["Ga", 0.5, 0.0, 0.4766], ["Ga", 0.6667, 0.3333, 0.4766], ["Ga", 0.8333, 0.6667, 0.4766], ["Ga", 0.8333, 0.1667, 0.4766], ["N", 0.1667, 0.6667, 0.4632], ["N", 0.3333, 1.0, 0.4632], ["N", 0.1667, 0.1667, 0.4632], ["N", 0.3333, 0.5, 0.4632], ["N", 0.5, 0.8333, 0.4632], ["N", 0.5, 0.3333, 0.4632], ["N", 0.6667, 0.6667, 0.4632], ["N", 0.8333, 1.0, 0.4632], ["N", 0.6667, 0.1667, 0.4632], ["N", 0.8333, 0.5, 0.4632], ["N", 0.0, 0.8333, 0.4632], ["N", 1.0, 0.3333, 0.4632], ["Ga", 0.1667, 0.6667, 0.4224], ["Ga", 0.3333, 1.0, 0.4224], ["Ga", 0.1667, 0.1667, 0.4224], ["Ga", 0.3333, 0.5, 0.4224], ["Ga", 0.5, 0.8333, 0.4224], ["Ga", 0.5, 0.3333, 0.4224], ["Ga", 0.6667, 0.6667, 0.4224], ["Ga", 0.8333, 1.0, 0.4224], ["Ga", 0.6667, 0.1667, 0.4224], ["Ga", 0.8333, 0.5, 0.4224], ["Ga", 0.0, 0.8333, 0.4224], ["Ga", 1.0, 0.3333, 0.4224], ["N", 0.0, 0.5, 0.4091], ["N", 0.1667, 0.8333, 0.4091], ["N", 0.0, 0.0, 0.4091], ["N", 0.1667, 0.3333, 0.4091], ["N", 0.3333, 0.6667, 0.4091], ["N", 0.3333, 0.1667, 0.4091], ["N", 0.5, 0.5, 0.4091], ["N", 0.6667, 0.8333, 0.4091], ["N", 0.5, 0.0, 0.4091], ["N", 0.6667, 0.3333, 0.4091], ["N", 0.8333, 0.6667, 0.4091], ["N", 0.8333, 0.1667, 0.4091], ["Ga", 0.0, 0.5, 0.3683], ["Ga", 0.1667, 0.8333, 0.3683], ["Ga", 0.0, 0.0, 0.3683], ["Ga", 0.1667, 0.3333, 0.3683], ["Ga", 0.3333, 0.6667, 0.3683], ["Ga", 0.3333, 0.1667, 0.3683], ["Ga", 0.5, 0.5, 0.3683], ["Ga", 0.6667, 0.8333, 0.3683], ["Ga", 0.5, 0.0, 0.3683], ["Ga", 0.6667, 0.3333, 0.3683], ["Ga", 0.8333, 0.6667, 0.3683], ["Ga", 0.8333, 0.1667, 0.3683], ["N", 0.1667, 0.6667, 0.3549], ["N", 0.3333, 1.0, 0.3549], ["N", 0.1667, 0.1667, 0.3549], ["N", 0.3333, 0.5, 0.3549], ["N", 0.5, 0.8333, 0.3549], ["N", 0.5, 0.3333, 0.3549], ["N", 0.6667, 0.6667, 0.3549], ["N", 0.8333, 1.0, 0.3549], ["N", 0.6667, 0.1667, 0.3549], ["N", 0.8333, 0.5, 0.3549], ["N", 0.0, 0.8333, 0.3549], ["N", 1.0, 0.3333, 0.3549], ["H", 0.3333, 1.0, 0.3337], ["H", 0.1667, 0.1667, 0.3337], ["H", 0.3333, 0.5, 0.3337], ["H", 0.5, 0.8333, 0.3337], ["H", 0.6667, 0.6667, 0.3337], ["H", 0.6667, 0.1667, 0.3337], ["H", 0.8333, 0.5, 0.3337], ["H", 0.0, 0.8333, 0.3337], ["H", 1.0, 0.3333, 0.3337], ["Ga", 0.9982, 0.5053, 1.0], ["Ga", 0.1674, 0.8364, 0.9988], ["Ga", 0.9989, 0.0011, 0.0019], ["Ga", 0.1662, 0.333, 0.003], ["Ga", 0.3312, 0.6656, 0.0009], ["Ga", 0.3358, 0.17, 0.9994], ["Ga", 0.4979, 0.4989, 0.004], ["Ga", 0.6655, 0.8382, 0.0016], ["Ga", 0.502, 0.0045, 0.0007], ["Ga", 0.6648, 0.3315, 0.9977], ["Ga", 0.8293, 0.6723, 0.999], ["Ga", 0.8363, 0.1729, 0.9971], ["N", 0.1655, 0.6701, 0.013], ["N", 0.3335, 0.002, 0.013], ["N", 0.1684, 0.1665, 0.0143], ["N", 0.3316, 0.5014, 0.0151], ["N", 0.4985, 0.835, 0.014], ["N", 0.5011, 0.3316, 0.0139], ["N", 0.6661, 0.6721, 0.0142], ["N", 0.8324, 0.0054, 0.0128], ["N", 0.6711, 0.1698, 0.0128], ["N", 0.8297, 0.5038, 0.0119], ["N", 0.999, 0.8319, 0.0133], ["N", 0.9981, 0.3375, 0.0133], ["Ga", 0.1662, 0.6674, 0.0538], ["Ga", 0.3331, 0.0002, 0.0537], ["Ga", 0.1677, 0.1665, 0.0545], ["Ga", 0.3328, 0.5006, 0.0551], ["Ga", 0.4997, 0.8336, 0.0544], ["Ga", 0.5003, 0.3317, 0.0542], ["Ga", 0.6677, 0.668, 0.0546], ["Ga", 0.8332, 0.0017, 0.0539], ["Ga", 0.6681, 0.1676, 0.0534], ["Ga", 0.8322, 0.5003, 0.0532], ["Ga", 1.0, 0.8323, 0.0539], ["Ga", 0.9986, 0.3335, 0.0539], ["N", 0.0, 0.5, 0.0675], ["N", 0.1667, 0.8333, 0.0675], ["N", 0.0, 0.0, 0.0675], ["N", 0.1667, 0.3333, 0.0675], ["N", 0.3333, 0.6667, 0.0675], ["N", 0.3333, 0.1667, 0.0675], ["N", 0.5, 0.5, 0.0675], ["N", 0.6667, 0.8333, 0.0675], ["N", 0.5, 0.0, 0.0675], ["N", 0.6667, 0.3333, 0.0675], ["N", 0.8333, 0.6667, 0.0675], ["N", 0.8333, 0.1667, 0.0675], ["Ga", 0.0, 0.5, 0.1083], ["Ga", 0.1667, 0.8333, 0.1083], ["Ga", 0.0, 0.0, 0.1083], ["Ga", 0.1667, 0.3333, 0.1083], ["Ga", 0.3333, 0.6667, 0.1083], ["Ga", 0.3333, 0.1667, 0.1083], ["Ga", 0.5, 0.5, 0.1083], ["Ga", 0.6667, 0.8333, 0.1083], ["Ga", 0.5, 0.0, 0.1083], ["Ga", 0.6667, 0.3333, 0.1083], ["Ga", 0.8333, 0.6667, 0.1083], ["Ga", 0.8333, 0.1667, 0.1083], ["N", 0.1667, 0.6667, 0.1216], ["N", 0.3333, 1.0, 0.1216], ["N", 0.1667, 0.1667, 0.1216], ["N", 0.3333, 0.5, 0.1216], ["N", 0.5, 0.8333, 0.1216], ["N", 0.5, 0.3333, 0.1216], ["N", 0.6667, 0.6667, 0.1216], ["N", 0.8333, 1.0, 0.1216], ["N", 0.6667, 0.1667, 0.1216], ["N", 0.8333, 0.5, 0.1216], ["N", 0.0, 0.8333, 0.1216], ["N", 1.0, 0.3333, 0.1216], ["Ga", 0.1667, 0.6667, 0.1624], ["Ga", 0.3333, 1.0, 0.1624], ["Ga", 0.1667, 0.1667, 0.1624], ["Ga", 0.3333, 0.5, 0.1624], ["Ga", 0.5, 0.8333, 0.1624], ["Ga", 0.5, 0.3333, 0.1624], ["Ga", 0.6667, 0.6667, 0.1624], ["Ga", 0.8333, 1.0, 0.1624], ["Ga", 0.6667, 0.1667, 0.1624], ["Ga", 0.8333, 0.5, 0.1624], ["Ga", 0.0, 0.8333, 0.1624], ["Ga", 1.0, 0.3333, 0.1624], ["N", 0.0, 0.5, 0.1757], ["N", 0.1667, 0.8333, 0.1757], ["N", 0.0, 0.0, 0.1757], ["N", 0.1667, 0.3333, 0.1757], ["N", 0.3333, 0.6667, 0.1757], ["N", 0.3333, 0.1667, 0.1757], ["N", 0.5, 0.5, 0.1757], ["N", 0.6667, 0.8333, 0.1757], ["N", 0.5, 0.0, 0.1757], ["N", 0.6667, 0.3333, 0.1757], ["N", 0.8333, 0.6667, 0.1757], ["N", 0.8333, 0.1667, 0.1757], ["Ga", 0.0, 0.5, 0.2165], ["Ga", 0.1667, 0.8333, 0.2165], ["Ga", 0.0, 0.0, 0.2165], ["Ga", 0.1667, 0.3333, 0.2165], ["Ga", 0.3333, 0.6667, 0.2165], ["Ga", 0.3333, 0.1667, 0.2165], ["Ga", 0.5, 0.5, 0.2165], ["Ga", 0.6667, 0.8333, 0.2165], ["Ga", 0.5, 0.0, 0.2165], ["Ga", 0.6667, 0.3333, 0.2165], ["Ga", 0.8333, 0.6667, 0.2165], ["Ga", 0.8333, 0.1667, 0.2165], ["N", 0.1667, 0.6667, 0.2299], ["N", 0.3333, 1.0, 0.2299], ["N", 0.1667, 0.1667, 0.2299], ["N", 0.3333, 0.5, 0.2299], ["N", 0.5, 0.8333, 0.2299], ["N", 0.5, 0.3333, 0.2299], ["N", 0.6667, 0.6667, 0.2299], ["N", 0.8333, 1.0, 0.2299], ["N", 0.6667, 0.1667, 0.2299], ["N", 0.8333, 0.5, 0.2299], ["N", 0.0, 0.8333, 0.2299], ["N", 1.0, 0.3333, 0.2299], ["H", 0.3333, 1.0, 0.2511], ["H", 0.1667, 0.1667, 0.2511], ["H", 0.3333, 0.5, 0.2511], ["H", 0.5, 0.8333, 0.2511], ["H", 0.6667, 0.6667, 0.2511], ["H", 0.6667, 0.1667, 0.2511], ["H", 0.8333, 0.5, 0.2511], ["H", 0.0, 0.8333, 0.2511], ["H", 1.0, 0.3333, 0.2511], ["La", 0.3041, 0.5011, 0.8159], ["O", 0.0326, 0.9969, 0.6208], ["O", 0.2451, 0.8567, 0.8383], ["O", 0.2537, 0.9488, 0.681], ["La", 0.5084, 0.7069, 0.6534], ["O", 0.4977, 0.5203, 0.6804], ["O", 0.3207, 0.3136, 0.883], ["O", 0.8707, 0.1921, 0.9578], ["O", 0.3673, 0.077, 0.8873], ["O", 0.8726, 0.3514, 0.8391], ["La", 0.5, 0.7221, 0.8784], ["Ga", 0.1463, 0.6302, 0.6399], ["O", 0.8708, 0.4274, 0.8949], ["O", 0.4276, 0.8397, 0.9138], ["Ga", 0.14, 0.1403, 0.8281], ["O", 0.5324, 0.6142, 0.9165], ["Ga", 0.0397, 0.2917, 0.7627], ["O", 0.311, 0.6593, 0.6243], ["Ga", 0.9881, 0.2964, 0.6423], ["O", 0.4511, 0.919, 0.7159], ["O", 0.7278, 0.547, 0.7163], ["O", 0.8071, 0.7611, 0.7882], ["O", 0.3331, 0.0964, 0.7348], ["Ga", 0.79, 0.218, 0.8121], ["O", 0.133, 0.8645, 0.7844], ["Ga", 0.627, 0.6581, 0.9492], ["O", 0.3074, 0.1724, 0.8124], ["O", 0.9698, 0.1154, 0.6607], ["O", 0.1455, 0.4514, 0.9185], ["O", 0.5159, 0.9995, 0.9627], ["Ga", 0.2803, 0.7929, 0.699], ["O", 0.1174, 0.689, 0.6736], ["Ga", 0.9779, 0.845, 0.8047], ["O", 0.7216, 0.1856, 0.6725], ["La", 0.8827, 0.0236, 0.9253], ["Ga", 0.5396, 0.4349, 0.7092], ["O", 0.2014, 0.3418, 0.7808], ["O", 0.7175, 0.8431, 0.6241], ["O", 0.938, 0.732, 0.8352], ["Ga", 0.0608, 0.7947, 0.7491], ["O", 0.5139, 0.533, 0.622], ["O", 0.1459, 0.3084, 0.6232], ["O", 0.0495, 0.3794, 0.676], ["Ga", 0.1597, 0.0099, 0.9492], ["O", 0.0552, 0.1936, 0.7328], ["O", 0.1807, 0.7448, 0.7333], ["Ga", 0.1082, 0.589, 0.7569], ["O", 0.927, 0.1732, 0.889], ["O", 0.5223, 0.6103, 0.7959], ["O", 0.8336, 0.179, 0.6204], ["Ga", 0.1538, 0.1625, 0.6426], ["O", 0.649, 0.1398, 0.8775], ["Ga", 0.7664, 0.066, 0.8683], ["O", 0.3373, 0.6768, 0.9628], ["O", 0.6989, 0.0097, 0.7418], ["La", 0.1844, 0.6974, 0.9242], ["O", 0.5442, 0.558, 0.8537], ["La", 0.239, 0.424, 0.7023], ["La", 0.8137, 0.7853, 0.7095], ["Ga", 0.7697, 0.4678, 0.7467], ["O", 0.6086, 0.3515, 0.8514], ["O", 0.6397, 0.4709, 0.7706], ["O", 0.8817, 0.1942, 0.7829], ["O", 0.9991, 0.5064, 0.9606], ["La", 0.0673, 0.4, 0.8714], ["O", 0.7457, 0.2999, 0.738], ["Ga", 0.0903, 0.8248, 0.8591], ["O", 0.0075, 0.4715, 0.6234], ["O", 0.7371, 0.0411, 0.8302], ["O", 0.0048, 0.9089, 0.7367], ["O", 0.6536, 0.302, 0.6222], ["Ga", 0.0974, 0.8372, 0.659], ["O", 0.1257, 0.7822, 0.6235], ["Ga", 0.5421, 0.565, 0.7604], ["La", 0.6937, 0.5538, 0.8168], ["La", 0.1966, 0.1373, 0.7632], ["O", 0.2817, 0.5952, 0.8589], ["O", 0.4326, 0.9415, 0.7931], ["O", 0.5241, 0.9889, 0.6239], ["La", 0.5237, 0.134, 0.922], ["O", 0.6646, 0.3154, 0.9599], ["O", 0.3448, 0.6675, 0.6904], ["Ga", 0.488, 0.8335, 0.9488], ["O", 0.1284, 0.0846, 0.9175], ["Ga", 0.7482, 0.329, 0.8673], ["O", 0.6513, 0.8317, 0.9608], ["O", 0.6795, 0.8642, 0.6874], ["Ga", 0.255, 0.81, 0.8018], ["O", 0.1622, 0.331, 0.9652], ["O", 0.7967, 0.6762, 0.9601], ["O", 0.0715, 0.4357, 0.7383], ["Ga", 0.5125, 0.4077, 0.8756], ["O", 0.998, 0.9893, 0.9643], ["La", 0.8545, 0.2103, 0.7072], ["O", 0.2543, 0.2187, 0.6765], ["O", 0.9442, 0.6035, 0.7601], ["Ga", 0.3274, 0.122, 0.6973], ["Ga", 0.0302, 0.3633, 0.9485], ["O", 0.1328, 0.2921, 0.8384], ["O", 0.5101, 0.2702, 0.6938], ["Ga", 0.877, 0.9419, 0.6447], ["La", 0.7473, 0.9323, 0.7845], ["O", 0.9289, 0.8273, 0.6654], ["La", 0.5388, 0.1013, 0.7541], ["O", 0.6326, 0.2154, 0.8004], ["O", 0.5727, 0.3738, 0.9094], ["O", 0.1994, 0.6298, 0.7904], ["La", 0.3329, 0.377, 0.9319], ["O", 0.1093, 0.0116, 0.8576], ["O", 0.3145, 0.1782, 0.6231], ["O", 0.3284, 0.1643, 0.9602], ["O", 0.7182, 0.9086, 0.8891], ["O", 0.6111, 0.7343, 0.741], ["Ga", 0.6667, 0.1502, 0.6376], ["Ga", 0.576, 0.8585, 0.7188], ["La", 0.5022, 0.3511, 0.6478], ["O", 0.499, 0.4978, 0.9664], ["O", 0.0727, 0.7582, 0.894], ["O", 0.1682, 0.852, 0.9595], ["La", 0.7937, 0.4965, 0.9316], ["Ga", 0.2298, 0.1193, 0.8854], ["O", 0.0071, 0.0246, 0.802], ["La", 0.4501, 0.0966, 0.8333], ["O", 0.4156, 0.4256, 0.7364]]}, "definitions": "The barrier for holes is the channel's valence edge less the insulator's, and that for electrons is the insulator's conduction edge less the channel's. By our own rule, the glass's valence edge passes over one filled level for every 20 anions, which in oxides usually puts it 0.2 to 0.7 eV under the highest, and with nitrogen can put it further. Its conduction edge passes over up to as many empty levels that are spread over fewer than ten atoms.", "run_times": ["r²SCAN and HSE06 on the channel's crystal (4 atoms): 11 s on 16 vCPUs (Intel Xeon).", "melt, quench and vibrations of the glass with PET-MAD, 6 runs (105 atoms): 949 to 1,960 s each on 4 vCPUs (AMD EPYC, Intel Xeon).", "r²SCAN relaxation of the glass in the DFT code, 6 runs (105 atoms): 133 to 322 s each on 16 vCPUs (AMD EPYC).", "levels of the glass in the DFT code, once with HSE06 and twice with dielectric-dependent PBE0, 6 runs (105 atoms): 443 to 688 s each on 16 vCPUs (AMD EPYC, Intel Xeon).", "melt and quench of the insulator on the channel with PET-MAD, 10 runs (292 atoms): 711 to 6,301 s each on 16 vCPUs (AMD EPYC, Intel Xeon).", "r²SCAN relaxation of the stack in the DFT code, 10 runs (382 atoms): 344 to 1,364 s each on 16 vCPUs (AMD EPYC, Intel Xeon)."]}